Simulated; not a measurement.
{"formula": "Tl2PdCl6", "space_group": "Fm-3m", "property": "band gap", "method": {"name": "HSE06, without phonons or spin–orbit coupling, but for the values that name the coupling", "program": "dft", "known_error": "We have no test on such crystals, and in our tests on nine compounds of Pd, Pt or Ir without moments, none an oxide, fluoride or chloride, HSE06 missed the measured gap by 0.3 eV on average, either way."}, "notes": ["The change that spin–orbit coupling makes to the gap is from HSE06 made self-consistent with it.", "In our tests on five halides of Tl or Pb, HSE06's gap with the coupling was 0.4 to 1.0 eV narrower than the measured one."], "structure": {"cell": {"a": 9.669}, "sites": [["Tl", "8c", 0.25, 0.25, 0.25], ["Pd", "4a", 0, 0, 0], ["Cl", "24e", 0.2403, 0, 0]], "relaxed_in": "r²SCAN+rVV10", "starting_structure": "a calculated one, made by putting other elements into a structure from the Materials Project or the Crystallography Open Database and relaxing it with the learned potential PET-OMat"}, "values": {"band_gap_eV": 1.71, "gap_type": "direct", "valence_top_at": "X", "conduction_bottom_at": "X", "least_direct_gap_eV": 1.71, "band_gap_with_spin_orbit_eV": 1.71, "least_direct_gap_with_spin_orbit_eV": 1.71}, "ground_state": {"method": "r²SCAN+rVV10", "program": "dft", "energy_above_hull_meV_per_atom": 0, "band_gap_eV": 1.01, "band_gap_with_spin_orbit_eV": 0.99, "magnetic_order": "none"}, "run_times": {"this_property": ["HSE06 single point with band energies, 2 runs (9 atoms, bands at 1 k-point): 8 s (16 k-points) and 12 s (4×4×4 k-mesh) on 16 vCPUs (Intel Xeon).", "HSE06+SOC single point with band energies (9 atoms, 16 k-points, bands at 1 k-point): 46 s on 16 vCPUs (Intel Xeon).", "Together these used 18 vCPU-minutes."]}}